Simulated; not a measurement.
{"formula": "Pt2NiGe", "space_group": "I4/mcm", "property": "Bader charges", "method": {"name": "r²SCAN, with Bader's analysis of the density", "program": "our DFT code", "known_error": "In our tests on over 100 crystals, our DFT code's and VASP's mean charges of an element differed by 0.01 e in the median, and by about 0.3 e at most, in perchlorates, where our DFT code's match a calculation with all the electrons."}, "notes": ["A Bader charge is not an oxidation state: in a salt it's usually smaller, and in an alloy it also counts how the atoms share the space.", "Our own script averages the atoms' charges, and gives any maximum of the density on a bond between two like atoms of a non-metal or metalloid to those atoms.", "Electrons between the atoms, as in an electride, count as an atom's unless the density has a maximum there.", "The values leave out spin–orbit coupling."], "caution": "The crystal's structure or ground state is in some doubt; see the notes after the results.", "values": {"mean_charges_e": {"Pt": -0.52, "Ni": 0.31, "Ge": 0.73}, "mean_basin_volumes_Å3": {"Pt": 16.8, "Ni": 10.4, "Ge": 11.7}}, "structure": {"cell": {"a": 5.477, "c": 7.443}, "sites": [["Pt", "8h", 0.2238, 0.7238, 0], ["Ni", "4a", 0, 0, 0.25], ["Ge", "4b", 0, 0.5, 0.25]], "relaxed_in": "r²SCAN", "starting_structure": "a calculated one from the Open Quantum Materials Database"}, "ground_state": {"method": "r²SCAN", "program": "our DFT code", "energy_above_hull_meV_per_atom": 54, "magnetic_order": "antiferromagnetic"}, "notes_on_the_results": {"notes": ["The remaining notes are on the crystal's structure and ground state.", "Another structure of this formula, one from the Materials Project in space group Fmmm, lies 38 meV per atom below the crystal.", "Only some starts reach its moments, and DFT often gives such a metal moments that the real one lacks, so this one's may not be real."]}, "run_times": {"this_property": ["Our DFT code, r²SCAN single point with Bader charges (8 atoms, 9×9×9 k-mesh, spin-polarised): 96 s on 4 vCPUs (AMD EPYC)."]}}